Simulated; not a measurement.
{"formula": "Ti4GeSi3", "space_group": "P2_1/m", "property": "band gap", "method": {"name": "HSE06, without phonons or spin–orbit coupling", "program": "dft", "known_error": "In our tests HSE06 closed several narrow gaps, of up to 0.3 eV, and an optical one of 0.75 eV. A zero can also be false where the real crystal has a lower symmetry."}, "structure": {"cell": {"a": 5.018, "b": 3.649, "c": 13.133, "beta": 90.07}, "sites": [["Ti", "2e", 0.1252, 0.25, 0.0842], ["Ti", "2e", 0.1288, 0.25, 0.5871], ["Ti", "2e", 0.3662, 0.25, 0.8399], ["Ti", "2e", 0.3715, 0.25, 0.3413], ["Ge", "2e", 0.847, 0.25, 0.7737], ["Si", "2e", 0.6423, 0.25, 0.0223], ["Si", "2e", 0.6446, 0.25, 0.5214], ["Si", "2e", 0.8465, 0.25, 0.2735]], "relaxed_in": "r²SCAN", "starting_structure": "an ordered model of a disordered alloy, made by putting other elements into a structure from the Materials Project or the Crystallography Open Database and relaxing it with the learned potential PET-OMat"}, "values": {"band_gap_eV": 0.0}, "ground_state": {"method": "r²SCAN", "program": "dft", "energy_above_hull_meV_per_atom": 14, "band_gap_eV": 0.0, "magnetic_order": "none"}, "notes_on_the_results": {"notes": ["The valence and conduction bands overlap, by at least 0.48 eV."]}, "run_times": {"this_property": ["HSE06 single point with band energies (16 atoms, 70 k-points, bands at 10 k-points): 13 min on 16 vCPUs (Intel Xeon)."]}}